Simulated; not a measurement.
{"formula": "Pb2AuBr6", "space_group": "P2_1/c", "property": "magnetic ground state among collinear orders", "method": {"name": "r²SCAN+rVV10", "program": "dft", "known_error": "On insulators without a U in our tests, it told rightly whether a magnet has a net moment or is an antiferromagnet in 124 of 135, missed measured ordered moments by 0.4 μB on average, and gave an order to 9 of 22 that really have none. Its competing phases and elements may have used any of our builds. Put on one zero, their energies agreed within 0.13 meV per atom in nine of ten, but about one magnetic run in fifty ended in another state."}, "notes": ["The moments are spins alone, and a site's is that within a sphere whose radius is about 0.4 of its atom's shortest bond.", "A label such as Br1 counts that element's sites, in the structure's order.", "The values with spin–orbit coupling rest on a further run, with no atom moved and the spins started along c. All the others leave it out.", "Without a U, the gap in r²SCAN+rVV10 of a compound with moments on an open d shell can be several times too narrow."], "caution": "Some of these results are doubtful; see the notes after them.", "structure": {"cell": {"a": 6.572, "b": 8.526, "c": 11.635, "beta": 124.27}, "sites": [["Pb", "4e", 0.2654, 0.1054, 0.7225], ["Au", "2a", 0, 0, 0], ["Br", "4e", 0.1257, 0.0365, 0.2501], ["Br", "4e", 0.2255, 0.6582, 0.0521], ["Br", "4e", 0.3884, 0.1599, 0.0575]], "relaxed_in": "r²SCAN+rVV10", "starting_structure": "a calculated one from the Alexandria database"}, "values": {"magnetic_order": "antiferromagnetic", "kind_of_order_is_decided_in_this_method": false, "net_moment_μB_per_formula_unit": 0.0, "site_moments_μB": {"Au": [0.38, -0.38], "Br1": [0.1, -0.1], "Br3": [0.12, -0.12]}, "with_spin_orbit": {"sizes_of_spin_moments_μB": {"Au": 0.37}}, "without_it_on_the_same_k_points": {"sizes_of_spin_moments_μB": {"Au": 0.38}}, "list_of_orders": [{"order": "the ground state's order (spins opposed in none of the Au–Au pairs at 6.57 Å and half at 7.22 Å)", "energy_meV_per_magnetic_atom": -0.7}, {"order": "spins opposed in all of the Au–Au pairs at 6.57 Å and half at 7.22 Å", "energy_meV_per_magnetic_atom": -0.4}, {"order": "parallel spins", "energy_meV_per_magnetic_atom": 0}, {"order": "spins opposed in none of the Au–Au pairs at 6.57 Å and all at 7.22 Å", "energy_meV_per_magnetic_atom": 0.6}]}, "ground_state": {"method": "r²SCAN+rVV10", "program": "dft", "energy_above_hull_meV_per_atom": 29}, "notes_on_the_results": {"notes": ["By their coarse meshes of k-points, the list's energies can be several meV off.", "The crystal's relaxation moved far from the starting structure.", "The magnetic order is undecided, since the lowest states are too close to rank with confidence. One of them has a net moment of 1.0 μB per formula unit, and the values are for another. Spins are parallel out to 6.57 Å, and opposed in half of the Au–Au pairs at 7.22 Å and in all at 8.53 Å. The spins form alternating (011) layers, 6.4 Å apart. With its spins parallel, the net moment is 1.00 μB per formula unit, which counts the spin outside the spheres too.", "This is the lowest state found from 12 collinear starts. The list's distances and energies, per Au, are from rougher runs with fewer k-points, on the structure relaxed from parallel spins. With the full k-points, and relaxed only where that promised a gain, this state lies 0.7 meV per Au below parallel spins. Relaxing this order promised next to no gain, so its structure is the one to which the parallel start relaxed. The gap depends on the order: in r²SCAN+rVV10 and on the same k-points, another state, with a net moment of 1.0 μB per formula unit, has a gap that is 0.06 eV narrower. The list leaves out the state without moments, which lies at +146.", "The ground state's band edges weren't searched for again with spin–orbit coupling, so its gap with that may be too wide."]}}